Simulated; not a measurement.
{"formula": "Tl3Nd3NpS8", "space_group": "R-3m", "property": "effective masses", "method": {"name": "r²SCAN+rVV10 without spin–orbit coupling or phonons, as the bare bands' conductivity masses, averaged over each edge's carriers at 300 K", "program": "Our DFT code and BoltzTraP2 26.3.1", "known_error": "We have no test on magnets or on bands as narrow as its electrons', whose masses depend strongly on the functional, and whose real carriers often hop as small polarons."}, "notes": ["A carrier's mass is the harmonic mean over directions.", "The distance to the next band is the least at one k-point, among the states within 0.1 eV of the edge.", "The masses are averaged over magnetic domains.", "Real 4f levels, which are left out, can lie within the gap, and then take the place of a band edge.", "The moments are held in their order, which a real crystal may have lost at 300 K. Another order, even of nearly the same energy, can halve or double a heavy mass.", "Values are capped at 50 mₑ. A heavier mass is only rough, and the interpolation's noise can make it far too light.", "In reality an actinide's 5f bands are much changed by spin–orbit coupling and by correlation, which are left out, so the figures for any edge that is made of them are only a rough guide.", "The remaining notes are on the crystal's structure and ground state.", "Nd is calculated as trivalent, with its 4f electrons held in the core, so their moment and levels are left out. Its PAW file is pslibrary's, regenerated with an added f projector that was set by agreement with VASP.", "A partly filled 5f shell has several states in r²SCAN, and a calculation can end in one that is up to 0.1 eV per atom above the lowest, with another gap and another ranking of the magnetic orders.", "The ground state's moments on neptunium are the spins alone, without the orbital moments that spin–orbit coupling brings. The real moments on neptunium, and their order, may be quite different, or they may vanish.", "r²SCAN puts the filled 5f levels of neptunium too high and the empty ones too low, so the real gap may be much wider than r²SCAN's.", "The ground state's values with spin–orbit coupling are our DFT code's without it, plus the changes that VASP finds in r²SCAN, since our DFT code can't add it with our PAW files that hold 4f electrons in the core.", "r²SCAN+rVV10 can choose the wrong magnetic order, or give one to a crystal that really has none."], "caution": "Some of these results are doubtful; see the notes after them.", "structure": {"cell": {"a": 8.232, "c": 22.318}, "sites": [["Tl", "9d", 0.5, 0, 0.5], ["Nd", "9e", 0.5, 0, 0], ["Np", "3a", 0, 0, 0], ["S", "6c", 0, 0, 0.2644], ["S", "18h", 0.1592, 0.8408, 0.0665]], "relaxed_in": "r²SCAN+rVV10", "starting_structure": "a calculated one from the Alexandria database"}, "values": {"electron_mass_mₑ": 4.1, "electron_masses_by_direction_mₑ": {"in the ab plane": 2.8, "along c": "over 50"}, "electron_density_of_states_mass_mₑ": 5.3, "effective_density_of_conduction_states_at_300_K_per_cm3": 3e+20, "distance_to_the_next_conduction_band_of_its_spin_eV": 0.03, "hole_mass_mₑ": 0.43, "hole_masses_by_direction_mₑ": {"in the ab plane": 0.63, "along c": 0.26}, "hole_density_of_states_mass_mₑ": 0.45, "effective_density_of_valence_states_at_300_K_per_cm3": 7.6e+18, "distance_to_the_next_valence_band_of_its_spin_eV": 0.12}, "ground_state": {"method": "r²SCAN+rVV10", "program": "our DFT code", "energy_above_hull_meV_per_atom": 44, "magnetic_order_without_4f_moments": "antiferromagnetic", "kind_of_order_is_decided_in_this_method": false}, "notes_on_the_results": {"notes": ["Electrons: 2.79 mₑ in the ab plane and 59 along c, with a harmonic mean of 4.09. Their density-of-states mass, with all bands and valleys, is 5.26 mₑ. At the edge's own wavevector, the next band of its spin lies 0.11 eV higher. Among the states within 0.1 eV of the edge, that vertical distance falls to about 0.03 eV.", "Spin–orbit coupling, which is left out, may take much of so narrow a gap or invert it, which would make these masses false.", "The magnetic cell is twice as large as the crystal's primitive cell. That folds the bands, so the next band can be the same one, brought from another wavevector.", "The remaining notes are on the crystal's structure and ground state.", "The magnetic order is undecided, since the states that were compared may fill their orbitals differently."]}, "run_times": {"this_property": ["Our DFT code, r²SCAN+rVV10 single point with band energies, 6 runs (30 atoms, 48 k-points, spin-polarised): from 2.5 min (bands at 24 k-points) to 5.3 min (bands at 320 k-points) on 16 vCPUs (AMD EPYC), summing to 24 min.", "BoltzTraP2, band interpolation and Boltzmann transport (30 atoms, 18 bands, 539 irreducible k-points): 15 s on 4 vCPUs (AMD EPYC).", "Together these used 6.4 vCPU-hours."]}}